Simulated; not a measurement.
{"title": "Selective deposition: RuO₄ [ruthenium tetroxide] on a layer of the inhibitor Hacac [acetylacetone (enol)] on amorphous Si₃N₄ with 4.3 NH₂ and 4.3 NH per nm²", "layer": {"each_molecule_binds_by": "Hacac + NH₂* → C₅H₇O₂* + NH₃", "molecules_in_the_full_cell": 4, "molecules_per_nm2": 3.4, "note": "The layer is taken as given here, whether or not it would form and last at a process's temperature."}, "notation": "A star marks what is bound to the surface, and an inhibitor's group is written as its formula in square brackets.", "series": [{"series": "Selective deposition: RuO₄ [ruthenium tetroxide] on a layer of Hacac [acetylacetone (enol)] on each surface", "what_changes": "the surface"}, {"series": "Selective deposition: each precursor on a layer of Hacac [acetylacetone (enol)] on amorphous Si₃N₄ with 4.3 NH₂ and 4.3 NH per nm²", "what_changes": "the precursor"}, {"series": "Selective deposition: RuO₄ [ruthenium tetroxide] on a layer of each inhibitor on amorphous Si₃N₄ with 4.3 NH₂ and 4.3 NH per nm²", "what_changes": "the inhibitor"}], "method": {"slab": "The slab was cut from a glass that learned NEP potentials quenched from the melt, and that r²SCAN+rVV10 relaxed to zero stress. Its lower part is held, and the cut bonds there are capped with H. The learned PET-MAD-S 1.6 annealed both the glass and the slab's top, and r²SCAN+rVV10 then chose among several forms. Learned potentials proposed the layer's packing. For this record DFT relaxed all but the 39 held atoms of the slab's 149 (Si₃₁C₂₀H₄₈N₄₂O₈), in a periodic cell of 10.73 by 10.87 Å at 87° (1.16 nm²) that is 27.5 Å high. Those atoms and that height are the full layer's.", "dft": "Plane-wave PAW DFT, with a cutoff of 540 eV (around which the plane waves fade out), the Γ point alone, Gaussian smearing of 0.01 eV and a dipole correction. Each gas is one molecule in a box, at the same cutoff. Structures were converged on r²SCAN+rVV10's own forces, to 0.05 eV/Å, or at worst 0.1, unless a doubt says otherwise, by our optimiser, in which a learned potential only chooses the next point. Each energy is then a single point with a search for lower electronic states, magnetic ones included. The values in HSE06-D3(BJ), optB88-vdW and rev-vdW-DF2 are such single points on r²SCAN+rVV10's structures, and not those methods' own minima or saddles.", "search": "The structures were proposed by the potential PET-MAD (PET-MAD-S 1.6, learned from r²SCAN without spin), with D3(BJ) added. For binding, the whole precursor was dropped on the layer from up to 32 starts, and the lowest were briefly annealed with the layer. A reaction's own start counts as bound too, unless the potential's way in to it has a hump that would hinder it. A lower start behind such a hump is noted, or listed as a reaction if it binds by over 1.8 eV. Each search's energies count from the lowest, in DFT, of a few forms of the layer alone, among them any lower one that it had itself made. These reactions were searched, unless a note says otherwise: the sort that is fastest on the clean face and up to two others, at the roomiest places that the layer leaves, and the likeliest of a few sorts of attack on the inhibitor. For each, the precursor was lowered into the layer from up to 32 starts, held with its bonds half made, and annealed. The lowest structures were climbed to saddles, or scanned along those bonds. Where the top was low, the precursor was also drawn back out by stages, to look for a higher point on its way in. DFT then converged the best path's top and its products, but didn't follow the path between them. A saddle has a negative curvature in DFT along the reacting bonds, and may have soft unstable motions besides. Where none was reached, the top is a structure that springs held, without the springs' energy, which can lie above or below the true saddle. Where the way in has a top too, the values are for the one whose free energy at 500 K is estimated to be higher, and each rate takes whichever is higher by its own method and temperature. A second learned potential also annealed some of the best structures, and its structure is used where DFT found that clearly lower. A lower pose or path, or another reaction altogether, may exist.", "warnings": "The optimiser's points go through the program's interface for dynamics, which can warn of a trajectory's energy whenever the search jumps to an unrelated structure. A real change of electronic state at a given structure shows against its single point, and is then listed as a doubt.", "states": "All of these are r²SCAN+rVV10's, unless a key names another method. An atom's number is its place in the cell, and a bonded neighbour is any atom within about 1.3 times the sum of the covalent radii, which at a saddle can be a mere contact. Energies count from the surface before the step, with any arriving gas far away. A slab's gap and edges are those of the whole thin slab at its k-points, surface states and underside included, so they aren't the material's own. The dipole is the whole cell's, and is positive where its positive end is on top. The room above a site is the mean distance to the inhibitors' nearest heavy atom from points 1.5, 3 and 4.5 Å above it, each counted up to 6 Å. Positions are those of the precursor and the atoms that hold it, with the vacuum along +z.", "rates": "Rates are by transition-state theory, from each named method's energies on r²SCAN+rVV10's structures, with a value for each temperature. The spread is the range of the methods' logarithms. rev-vdW-DF2 and optB88-vdW are close kin, so their agreement shows little. Gases are ideal, with their translation, rigid rotation, symmetry number and spin. Calculated vibrations are r²SCAN+rVV10's harmonic ones, of the whole molecule and of the surface's light atoms that it engages. A small imaginary one counts as real, and any under 50 cm⁻¹ is raised to that. Estimated vibrations come from a rule of ours, which turns a gas's rigid motions into soft vibrations and is fitted to calculated ones, so their prefactors are only typical ones. On 919 calculated states, most of them outside that fit, it misses the free energy's thermal part by 12% on average (about 13-fold in a rate at 280 °C), and by far more with bulky ligands, so it's shifted to match a like calculated state where there is one. Every site is taken to cover 0.2 nm², to match the calculated one, to ignore its neighbours and to trap each molecule that strikes it while it's empty. Desorption follows from that by detailed balance. “At once” marks a constant over kT/h, about 10¹³ s⁻¹, where this theory fails and no spread is given. A reaction's rate is how fast an unreacted site is converted for good, if that were its only reaction. A product can fall back until its by-product leaves, or until a further step uses it up, which is assumed to take a second. Only the time that a site spends unreacted is counted, so a rate can exceed that step's. The rate includes the wait for a molecule, so it can't exceed the collisions, and methods that all reach that limit may still differ on the barrier. Tunnelling, other conformers and a weakly bound molecule's free gliding are left out, so the spread isn't the whole error. These are single steps on an ideal face, and not rates of growth."}, "known_errors": ["This method's transition states missed our check against measurements: r²SCAN+rVV10 put 18 of 19, mostly of small molecules on silicon and metals, lower against the gas than experiments do, and was off by 0.38 eV on average (76% of their mean size, or 3.7 decades in a rate at 250 °C), and rev-vdW-DF2 by 0.30 eV (59%). A second check judged r²SCAN+rVV10's mean errors by pass marks that we fixed beforehand. Its measurements are mostly of small molecules, and its desorptions mostly of weakly bound ones, near 200 K. The 55 free-energy barriers to desorption from metals were 22% off, mostly too high, which passes, but is no better than guessing one value for all (rev-vdW-DF2 was 30% off, mostly too low, and misses). Without Au and Ag r²SCAN+rVV10's error is 32%, which would miss. The 31 on bare oxides and graphite were 18% off, which passes (rev-vdW-DF2 was 29% off, and misses). The 20 prefactors of desorption were 1.5 decades off, mostly too high, which only just passes, but is no better than guessing one value for all. The 16 free-energy barriers to a first reaction on metals were 26% off, mostly too low, which misses (rev-vdW-DF2 was 26% off, mostly too low, and misses). The 14 free-energy barriers to a layer's decomposition on metals were 51% off, mostly too high, which misses, and is no better than guessing one value for all (rev-vdW-DF2 was 50% off, and misses). The worst was four times too high, in a perfect layer that left its fragments no free site, and 3 more layers gave no value. The 10 chances that a precursor reacts at a collision were 4.2 decades off, too high in 8, which misses, and is no better than guessing one value for all (rev-vdW-DF2 was 4.0 decades off, too high in 8, and misses). About half of those references are our estimates from the dose that saturates a face, whereas the calculation is for its best site. The 12 chances that H₂ or CH₄ reacts at a collision with a metal were 1.6 decades off, too high in 12, which passes (rev-vdW-DF2 was 1.0 decades off, too high in 10, and passes). The 43 full layers' densities were 27% off, which misses. On metals the outcome was right for 42 of 43 molecules that react on heating, and 18 of 27 that leave whole, which misses. Another 5 of its slowest cases hadn't ended. No rate was checked for a precursor of Mo, Ru or Hf, on a native oxide, or for any precursor on a layer.", "The layer is one packing in a small periodic cell, on an ideal slab, and a missing molecule repeats in every cell. A real layer has a range of gaps, and boundaries and dirt, and can spread aside to make room. A co-reactant can also change it, as by hydrolysing a silane's remaining ligands. So these numbers don't say whether a real film grows. No barrier in a layer has been checked against a measurement.", "Forty cases on layers were searched again, from another seed and with twice the effort. In r²SCAN+rVV10, 76 bound states moved by 0.06 eV on average (5% of the binding), and three were lower by 0.2 to 0.9 eV. 126 reactions' tops moved by 0.15 eV (13% of their mean distance from the gas's level): 12 were lower by 0.2 to 1.3 eV, and 14 higher by 0.2 to 1.0. So the fastest rate at 250 °C moved over a hundredfold on 17 of 75 faces. Both searches share their potentials and their rules for sites, and can miss the same path.", "Outside the rates, energies are electronic ones, extrapolated to no smearing, with no zero-point, thermal or entropy terms and no spin–orbit coupling. They hold for this slab and coverage, and the slab's size wasn't varied for this case.", "These are calculated steps on ideal slabs, and no forecast of whether or where a film grows, even where the methods agree. A rule that we built on such steps called 22 of 50 published cases of selective deposition rightly (44%), where always saying “no selectivity” gets 25.", "The Si₃N₄ slab isn't in its lowest form. The values here count from the slab as it was prepared, unless they say otherwise."], "doubts": ["This is one patch of 1.2 nm² of one glass, whose sites differ from each other and from other patches'. Its top has tetrahedra that share an edge, which may be unusually reactive."], "on_the_full_layer": {"the_layer_alone": {"room_above_the_roomiest_site_Å": 2.3, "gap_eV": {"r²SCAN+rVV10": 2.79, "HSE06-D3(BJ)": 3.81}, "band_edges_from_the_vacuum_eV": {"r²SCAN+rVV10": {"highest_filled": -5.1, "lowest_empty": -2.31}, "HSE06-D3(BJ)": {"highest_filled": -5.69, "lowest_empty": -1.87}}, "dipole_e_Å": 0.11}, "binding": {"value": {"quantity": "adsorption energy of the whole precursor, which is negative where it binds", "eV": {"r²SCAN+rVV10": -0.49, "HSE06-D3(BJ)": -0.4, "optB88-vdW": -0.56, "rev-vdW-DF2": -0.4}, "agreement": "The slab's 4 methods with dispersion agree on the sign, and span 0.16 eV, or 33% of r²SCAN+rVV10's value."}, "held_by": "no bond or hydrogen bond, going by distances", "shortest_distances_Å": {"its Ru to an inhibitor's H": 3.03}, "height_of_its_Ru_above_the_undisturbed_layer's_highest_heavy_atom_Å": 1.0, "bader_charge_of_the_bound_molecule_e": -0.19}, "reactions": [{"sort": "a reaction in which the face's Si–N bond parts", "equation": "RuO₄ → RuO₄*, with new covalent bonds"}, {"sort": "an attack across one of the inhibitor's π bonds", "equation": "[C₅H₇O₂]* + RuO₄ → [C₅H₇O₂]O₂RuO₂*", "outcome": "DFT converged a saddle, which in the learned potential leads from the whole precursor to the products. On the way in between the inhibitors, the potential found no hump that lay above both its own top of the reaction and a level 1.1 eV under the gas.", "values": [{"quantity": "energy of the saddle, from the layer and the gas apart", "eV": {"r²SCAN+rVV10": -0.31, "HSE06-D3(BJ)": -0.25, "optB88-vdW": -0.36, "rev-vdW-DF2": -0.2}, "agreement": "The slab's 4 methods with dispersion agree on the sign, and span 0.16 eV, or 52% of r²SCAN+rVV10's value."}, {"quantity": "barrier, from the bound precursor to the saddle", "eV": {"r²SCAN+rVV10": 0.18, "HSE06-D3(BJ)": 0.15, "optB88-vdW": 0.2, "rev-vdW-DF2": 0.2}, "agreement": "The slab's 4 methods with dispersion span 0.05 eV, or 28% of r²SCAN+rVV10's value."}, {"quantity": "reaction energy with all the products on the surface, from the layer and the gas apart", "eV": {"r²SCAN+rVV10": -1.84, "HSE06-D3(BJ)": -2.5, "optB88-vdW": -1.6, "rev-vdW-DF2": -1.49}, "agreement": "The slab's 4 methods with dispersion agree on the sign, and span 1.01 eV, or 55% of r²SCAN+rVV10's value."}], "states": [{"state": "the reaction's top", "energy_eV": -0.31, "lengths_Å": {"C112–O151": 2.1, "C111–O152": 2.16}, "height_of_its_Ru_above_the_undisturbed_layer's_highest_heavy_atom_Å": 0.6, "bonded_neighbours_Å": {"C111": "H118 1.08, C112 1.40, C109 1.47", "C112": "O114 1.34, C111 1.40, C113 1.49", "O151": "Ru150 1.73", "O152": "Ru150 1.72"}, "bader_charges_e": {"C111": 0.04, "C112": 0.72, "O151": -0.67, "O152": -0.65}, "gap_eV": {"r²SCAN+rVV10": 0.67, "HSE06-D3(BJ)": 1.65}, "dipole_e_Å": -0.23}, {"state": "the products on the surface", "energy_eV": -1.84, "lengths_Å": {"C112–O151": 1.46, "C111–O152": 1.44}, "height_of_its_Ru_above_the_undisturbed_layer's_highest_heavy_atom_Å": 0.6, "bonded_neighbours_Å": {"C111": "H118 1.09, O152 1.44, C112 1.53, C109 1.55", "C112": "O114 1.39, O151 1.46, C113 1.52, C111 1.53", "O151": "C112 1.46, Ru150 1.86", "O152": "C111 1.44, Ru150 1.88"}, "bader_charges_e": {"C111": 0.44, "C112": 1.01, "O151": -0.88, "O152": -0.9}, "gap_eV": {"r²SCAN+rVV10": 0.7, "HSE06-D3(BJ)": 1.52}, "dipole_e_Å": -0.16}], "positions_Å": {"the reaction's top": "C109 -0.01 -0.62 16.54; C111 1.23 0.17 16.63; C112 1.56 1.29 15.85; C113 2.93 1.88 15.94; O114 0.82 1.61 14.78; H118 2.02 -0.29 17.19; Ru150 0.11 2.41 18.65; O151 0.71 2.77 17.08; O152 0.47 0.73 18.58; O153 1.05 3.19 19.82; O154 -1.57 2.64 18.71"}}], "not_searched": ["The clean face's reaction N–H* + RuO₄ → N–RuO₃(OH)* wasn't searched here."], "rates": {"celsius": [150, 250, 350], "gas_pressure_Pa": 10, "log10_collisions_with_a_site_per_second": [4.3, 4.3, 4.2], "the_whole_molecule": {"vibrations": "estimated", "entropy_of_adsorption_J_per_mol_K_at_250_C_and_1_bar": -141, "desorption": {"log10_prefactor_per_second_at_250_C": 15.4, "arrhenius_activation_energy_eV_at_250_C": {"r²SCAN+rVV10": 0.38, "rev-vdW-DF2": 0.29, "optB88-vdW": 0.45, "HSE06-D3(BJ)": 0.29}, "log10_rate_constant_per_second": {"r²SCAN+rVV10": [10.9, 11.8, 12.4], "rev-vdW-DF2": [11.9, 12.6, 13.1], "optB88-vdW": [10.1, 11.1, 11.8], "HSE06-D3(BJ)": [11.9, 12.6, 13.0], "spread": [1.8, 1.5, 1.3]}}, "log10_share_of_sites_taken_if_it_did_not_react": {"r²SCAN+rVV10": [-6.6, -7.5, -8.1], "rev-vdW-DF2": [-7.6, -8.4, -8.8], "optB88-vdW": [-5.8, -6.9, -7.6], "HSE06-D3(BJ)": [-7.6, -8.3, -8.8], "spread": [1.8, 1.5, 1.2]}}, "reactions": [{"equation": "RuO₄ → RuO₄*, with new covalent bonds"}, {"equation": "[C₅H₇O₂]* + RuO₄ → [C₅H₇O₂]O₂RuO₂*, where the inhibitor's group is in square brackets", "note": "By r²SCAN+rVV10 at 350 °C its product mostly falls back, so its rate rests on the assumed further step, and would be higher if that is quicker.", "vibrations": "calculated and estimated", "over_its_transition_state_from_the_bound_molecule": {"log10_prefactor_per_second_at_250_C": 11.8, "arrhenius_activation_energy_eV_at_250_C": {"r²SCAN+rVV10": 0.16, "rev-vdW-DF2": 0.18, "optB88-vdW": 0.18, "HSE06-D3(BJ)": 0.13}, "log10_rate_constant_per_second": {"r²SCAN+rVV10": [10.0, 10.3, 10.6], "rev-vdW-DF2": [9.7, 10.1, 10.4], "optB88-vdW": [9.7, 10.1, 10.4], "HSE06-D3(BJ)": [10.3, 10.6, 10.8], "spread": [0.6, 0.5, 0.4]}}, "log10_reverse_rate_constant_per_second": {"r²SCAN+rVV10": [-5.5, -2.0, 0.5], "rev-vdW-DF2": [-2.7, 0.3, 2.4], "optB88-vdW": [-2.1, 0.8, 2.8], "HSE06-D3(BJ)": [-14.1, -8.9, -5.4], "spread": [12.0, 9.7, 8.2]}, "log10_rate_of_first_reaching_its_product_per_site_per_second": {"r²SCAN+rVV10": [3.3, 2.8, 2.4], "rev-vdW-DF2": [2.1, 1.7, 1.6], "optB88-vdW": [3.8, 3.2, 2.8], "HSE06-D3(BJ)": [2.6, 2.2, 1.9], "spread": [1.7, 1.5, 1.2]}, "log10_rate_per_site_per_second_if_it_were_the_only_reaction": {"r²SCAN+rVV10": [3.3, 2.8, 1.8], "rev-vdW-DF2": [2.1, 1.3, -0.8], "optB88-vdW": [3.8, 2.4, 0.0], "HSE06-D3(BJ)": [2.6, 2.2, 1.9], "spread": [1.7, 1.5, 2.7]}}]}}, "on_the_layer_with_one_molecule_missing": {"the_layer_alone": {"room_above_the_roomiest_site_Å": 3.8, "gap_eV": {"r²SCAN+rVV10": 2.86, "HSE06-D3(BJ)": 3.88}, "band_edges_from_the_vacuum_eV": {"r²SCAN+rVV10": {"highest_filled": -5.27, "lowest_empty": -2.4}, "HSE06-D3(BJ)": {"highest_filled": -5.87, "lowest_empty": -1.99}}, "dipole_e_Å": 0.0}, "binding": {"value": {"quantity": "adsorption energy of the whole precursor, which is negative where it binds", "eV": {"r²SCAN+rVV10": -0.63, "HSE06-D3(BJ)": -0.49, "optB88-vdW": -0.69, "rev-vdW-DF2": -0.48}, "agreement": "The slab's 4 methods with dispersion agree on the sign, and span 0.21 eV, or 33% of r²SCAN+rVV10's value."}, "held_by": "hydrogen bonding of its O to the face's H", "shortest_distances_Å": {"its O to the face's H": 2.14}, "height_of_its_Ru_above_the_undisturbed_layer's_highest_heavy_atom_Å": -0.7, "bader_charge_of_the_bound_molecule_e": -0.14}, "reactions": [{"sort": "a reaction in which the face's Si–N bond parts", "equation": "RuO₄ → RuO₄*, with new covalent bonds"}, {"sort": "an attack across one of the inhibitor's π bonds", "equation": "[C₅H₇O₂]* + RuO₄ → [C₅H₇O₂]O₂RuO₂*", "outcome": "DFT converged a saddle. On the way in between the inhibitors, the potential found no hump that lay above both its own top of the reaction and a level 1.1 eV under the gas.", "doubts": ["Some of these results are doubtful; see the notes after them."], "values": [{"quantity": "energy of the saddle, from the layer and the gas apart", "eV": {"r²SCAN+rVV10": -0.27, "HSE06-D3(BJ)": -0.24, "optB88-vdW": -0.36, "rev-vdW-DF2": -0.18}, "agreement": "The slab's 4 methods with dispersion agree on the sign, and span 0.18 eV, or 67% of r²SCAN+rVV10's value."}, {"quantity": "barrier, from the bound precursor to the saddle", "eV": {"r²SCAN+rVV10": 0.35, "HSE06-D3(BJ)": 0.25, "optB88-vdW": 0.33, "rev-vdW-DF2": 0.3}, "agreement": "The slab's 4 methods with dispersion span 0.10 eV, or 29% of r²SCAN+rVV10's value."}, {"quantity": "reaction energy with all the products on the surface, from the layer and the gas apart", "eV": {"r²SCAN+rVV10": -1.77, "HSE06-D3(BJ)": -2.46, "optB88-vdW": -1.55, "rev-vdW-DF2": -1.42}, "agreement": "The slab's 4 methods with dispersion agree on the sign, and span 1.04 eV, or 59% of r²SCAN+rVV10's value."}], "states": [{"state": "the reaction's top", "energy_eV": -0.27, "lengths_Å": {"C128–O140": 2.04, "C129–O141": 2.01}, "height_of_its_Ru_above_the_undisturbed_layer's_highest_heavy_atom_Å": -0.7, "bonded_neighbours_Å": {"C128": "H135 1.08, C129 1.43, C126 1.47", "C129": "O131 1.33, C128 1.43, C130 1.49", "O140": "Ru139 1.74", "O141": "Ru139 1.74"}, "bader_charges_e": {"C128": 0.04, "C129": 0.76, "O140": -0.67, "O141": -0.69}, "gap_eV": {"r²SCAN+rVV10": 0.56, "HSE06-D3(BJ)": 1.52}, "dipole_e_Å": -0.15}, {"state": "the products on the surface", "energy_eV": -1.77, "lengths_Å": {"C128–O140": 1.42, "C129–O141": 1.45}, "height_of_its_Ru_above_the_undisturbed_layer's_highest_heavy_atom_Å": -0.3, "bonded_neighbours_Å": {"C128": "H135 1.09, O140 1.42, C126 1.52, C129 1.56", "C129": "O131 1.40, O141 1.45, C130 1.51, C128 1.56", "O140": "C128 1.42, Ru139 1.87", "O141": "C129 1.45, Ru139 1.87"}, "bader_charges_e": {"C128": 0.47, "C129": 1.0, "O140": -0.93, "O141": -0.9}, "gap_eV": {"r²SCAN+rVV10": 0.48, "HSE06-D3(BJ)": 1.32}, "dipole_e_Å": -0.21}], "positions_Å": {"the reaction's top": "C126 5.11 8.39 16.13; C128 6.52 7.97 16.25; C129 7.40 7.56 15.20; C130 8.86 7.70 15.46; O131 6.98 7.56 13.93; H135 7.03 8.33 17.13; Ru139 6.65 4.88 16.92; O140 5.98 6.40 17.44; O141 7.38 5.57 15.49; O142 7.86 4.36 17.97; O143 5.44 3.77 16.51"}, "notes_on_the_results": {"doubts": ["Its saddle wasn't followed down to the reactants and the products."]}}], "not_searched": ["The clean face's reaction N–H* + RuO₄ → N–RuO₃(OH)* wasn't searched here."], "rates": {"celsius": [150, 250, 350], "gas_pressure_Pa": 10, "log10_collisions_with_a_site_per_second": [4.3, 4.3, 4.2], "the_whole_molecule": {"vibrations": "estimated", "entropy_of_adsorption_J_per_mol_K_at_250_C_and_1_bar": -141, "desorption": {"log10_prefactor_per_second_at_250_C": 15.4, "arrhenius_activation_energy_eV_at_250_C": {"r²SCAN+rVV10": 0.51, "rev-vdW-DF2": 0.37, "optB88-vdW": 0.58, "HSE06-D3(BJ)": 0.38}, "log10_rate_constant_per_second": {"r²SCAN+rVV10": [9.2, 10.4, 11.2], "rev-vdW-DF2": [11.0, 11.9, 12.4], "optB88-vdW": [8.5, 9.9, 10.7], "HSE06-D3(BJ)": [10.9, 11.8, 12.3], "spread": [2.5, 2.0, 1.7]}}, "log10_share_of_sites_taken_if_it_did_not_react": {"r²SCAN+rVV10": [-4.9, -6.2, -7.0], "rev-vdW-DF2": [-6.7, -7.6, -8.2], "optB88-vdW": [-4.2, -5.6, -6.5], "HSE06-D3(BJ)": [-6.6, -7.5, -8.1], "spread": [2.5, 2.0, 1.7]}}, "reactions": [{"equation": "RuO₄ → RuO₄*, with new covalent bonds"}, {"equation": "[C₅H₇O₂]* + RuO₄ → [C₅H₇O₂]O₂RuO₂*, where the inhibitor's group is in square brackets", "note": "By r²SCAN+rVV10 at 350 °C its product mostly falls back, so its rate rests on the assumed further step, and would be higher if that is quicker.", "vibrations": "calculated and estimated", "over_its_transition_state_from_the_bound_molecule": {"log10_prefactor_per_second_at_250_C": 11.7, "arrhenius_activation_energy_eV_at_250_C": {"r²SCAN+rVV10": 0.33, "rev-vdW-DF2": 0.28, "optB88-vdW": 0.3, "HSE06-D3(BJ)": 0.22}, "log10_rate_constant_per_second": {"r²SCAN+rVV10": [7.8, 8.5, 9.0], "rev-vdW-DF2": [8.4, 9.1, 9.5], "optB88-vdW": [8.1, 8.8, 9.3], "HSE06-D3(BJ)": [9.0, 9.5, 9.9], "spread": [1.2, 1.0, 0.9]}}, "log10_reverse_rate_constant_per_second": {"r²SCAN+rVV10": [-5.2, -1.7, 0.7], "rev-vdW-DF2": [-2.1, 0.8, 2.8], "optB88-vdW": [-1.5, 1.3, 3.2], "HSE06-D3(BJ)": [-13.8, -8.7, -5.1], "spread": [12.3, 10.0, 8.3]}, "log10_rate_of_first_reaching_its_product_per_site_per_second": {"r²SCAN+rVV10": [2.8, 2.3, 2.0], "rev-vdW-DF2": [1.7, 1.5, 1.3], "optB88-vdW": [3.7, 3.2, 2.7], "HSE06-D3(BJ)": [2.4, 2.0, 1.8], "spread": [2.0, 1.7, 1.4]}, "log10_rate_per_site_per_second_if_it_were_the_only_reaction": {"r²SCAN+rVV10": [2.8, 2.3, 1.2], "rev-vdW-DF2": [1.7, 0.6, -1.5], "optB88-vdW": [3.7, 1.9, -0.5], "HSE06-D3(BJ)": [2.4, 2.0, 1.8], "spread": [2.0, 1.7, 3.3]}}]}}, "run_times": ["annealing of the layer with the learned potential PET-MAD and D3(BJ), 2 runs (138 to 149 atoms): 452 to 806 s each on 16 vCPUs (AMD EPYC).", "search for the precursor's poses on the layer with the learned potential PET-MAD and D3(BJ), 2 runs (143 to 154 atoms): 879 to 906 s each on 16 vCPUs (AMD EPYC).", "search for the precursor's reaction in the layer with the learned potential PET-MAD and D3(BJ), 4 runs (143 to 154 atoms): 1,938 to 2,304 s each on 16 vCPUs (AMD EPYC).", "r²SCAN+rVV10 relaxation of a molecule in the DFT code, with the learned potential PET-MAD choosing the steps (5 atoms): 27 s on 8 vCPUs (AMD EPYC).", "r²SCAN+rVV10 single point of a molecule in the DFT code, with a search for lower electronic states (5 atoms): 35 s on 8 vCPUs (AMD EPYC).", "r²SCAN+rVV10 relaxation, with the learned potential PET-MAD choosing the steps, 15 runs (138 to 154 atoms): 25 to 150 s each on 16 vCPUs (AMD EPYC, Intel Xeon).", "anneals by molecular dynamics, and relaxations with a learned potential, and not DFT, 5 runs (143 to 154 atoms): 47 to 163 s each on one shared H100.", "r²SCAN+rVV10 single point, with a search for lower electronic states, 10 runs (138 to 154 atoms): 117 to 395 s each on 16 vCPUs (AMD EPYC, Intel Xeon).", "r²SCAN+rVV10 held relaxation, with the learned potential PET-MAD choosing the steps, 2 runs (143 to 154 atoms): 84 to 126 s each on 16 vCPUs (AMD EPYC).", "r²SCAN+rVV10 search for a saddle in the DFT code, with the learned potential PET-MAD choosing the steps, 2 runs (143 to 154 atoms): 75 to 368 s each on 16 vCPUs (AMD EPYC, Intel Xeon).", "rev-vdW-DF2 single point, with a search for lower electronic states, 2 runs (138 to 149 atoms): 48 to 54 s each on 16 vCPUs (AMD EPYC, Intel Xeon).", "optB88-vdW single point, with a search for lower electronic states, 2 runs (138 to 149 atoms): 35 to 45 s each on 16 vCPUs (AMD EPYC).", "HSE06-D3(BJ) single point, with a search for lower electronic states (149 atoms): 19 s on one H200.", "rev-vdW-DF2 single point of a molecule in the DFT code, with a search for lower electronic states (5 atoms): 14 s on 8 vCPUs (AMD EPYC).", "optB88-vdW single point of a molecule in the DFT code, with a search for lower electronic states (5 atoms): 13 s on 8 vCPUs (AMD EPYC).", "HSE06-D3(BJ) single point of a molecule in the DFT code, with a search for lower electronic states (5 atoms): 16 s on 8 vCPUs (AMD EPYC).", "rev-vdW-DF2 single points on 4 structures in the DFT code, with a search for lower electronic states, 2 runs (143 to 154 atoms): 347 to 499 s each on 16 vCPUs (AMD EPYC, Intel Xeon).", "optB88-vdW single points on 4 structures in the DFT code, with a search for lower electronic states, 2 runs (143 to 154 atoms): 377 to 416 s each on 16 vCPUs (AMD EPYC, Intel Xeon).", "HSE06-D3(BJ) single points on 4 structures in the DFT code, with a search for lower electronic states, 2 runs (143 to 154 atoms): 87 to 107 s each on one H100.", "r²SCAN+rVV10 force constants by finite differences in the DFT code, 4 runs (138 to 154 atoms): 148 to 732 s each on 16 vCPUs (AMD EPYC, Intel Xeon).", "r²SCAN+rVV10 force constants by finite differences in the DFT code (5 atoms): 96 s on 8 vCPUs (AMD EPYC).", "HSE06-D3(BJ) single point, with a search for lower electronic states (138 atoms): 16 s on one H100."]}